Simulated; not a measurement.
{"formula": "MgSiO3", "space_group": "Pnma", "property": "point defect", "of": {"defect": "P on Si's site"}, "method": {"name": "DD-RSH-CAM supercell at one k-point, with the atoms held where r²SCAN left them after a search in PBEsol, and corrected for its size", "program": "VASP 6.6.1, with our DFT code for the band gap and the permittivities, and pydefect 0.10.1 for the correction", "known_error": "Seventeen donors' levels were 0.19 eV from measured ones on average, but the six deeper than 0.1 eV were 0.4 off and the worst 1.7."}, "notes": ["Charges from +1 to −1 were calculated, in a supercell of 80 atoms whose images lie 9.5 Å apart. There, at one mean-value k-point, away from Γ, VASP relaxed eleven defect structures with PBEsol, and then, with r²SCAN, the best at each charge that the defect held. A relaxation stops, often at its first step in the second functional, once it is predicted to gain under 4 meV more in the first or 8 meV in the second, and that gain is counted. One that runs out of steps may have up to 50 meV left. The size correction (after Kumagai and Oba) uses a static permittivity of 13 to 24 by axis.", "Only the nearest neighbours are listed, so longer bonds may be left out.", "In our tests on nine oxides of Zn, Cd or main-group metals, DD-RSH-CAM's gap was always wider than the measured one, by 0.7 eV on average. So this gap may be too wide, and levels may lie nearer one edge or both than is given.", "The remaining notes are on the crystal's structure and ground state.", "The measured crystal that matches it was made under high pressure, and may be only metastable at normal pressure.", "A real form can lie above another if it is made at high pressure or temperature. DFT can also misrank two forms, as r²SCAN puts rutile above anatase, and hcp Co above bcc.", "The gap in r²SCAN is typically 20 to 30% too narrow, by our tests."], "caution": "Some of these results are doubtful; see the notes after them.", "structure": {"cell": {"a": 4.933, "b": 6.899, "c": 4.774}, "sites": [["Mg", "4c", 0.0576, 0.25, 0.4849], ["Si", "4a", 0, 0, 0], ["O", "4c", 0.466, 0.25, 0.6034], ["O", "8d", 0.2015, 0.5534, 0.6965]], "relaxed_in": "r²SCAN", "starting_structure": "a measured one from the Crystallography Open Database"}, "values": {"host_band_gap_eV": 9.87, "stable_charges": [1, -1], "transition_levels": [{"charges": "+1/-1", "above_valence_band_eV": 6.8, "below_conduction_band_eV": 3.07}]}, "ground_state": {"method": "r²SCAN", "program": "our DFT code", "energy_above_hull_meV_per_atom": 201, "magnetic_order": "none"}, "notes_on_the_results": {"notes": ["VASP then ran DD-RSH-CAM on three of the defect's structures and on the perfect cell, with the atoms held. Those are the states that were stable in r²SCAN or might become so, and the hybrid hasn't tested any other charge. The valence-band top is the perfect cell's highest level, moved by r²SCAN's step from its k-point to the true top, and the gap of 9.9 eV is DD-RSH-CAM's by our DFT code. DD-RSH-CAM's share of exact exchange falls from 100% at short range to 31% at long range, which is the inverse of the crystal's electronic permittivity, and is half way between at 0.3 Å.", "As the Fermi level rises through the gap, the defect's charge goes from +1 to −1. (+1/−1) lies 6.80 eV above the valence-band top and 3.07 eV below the conduction-band bottom. It takes more than one electron at once (negative U), and there the charge 0 lies 0.59 eV higher.", "Counting from the valence-band top, the study from r²SCAN's energies, in HSE06's gap of 7.9 eV, has (+1/−1) at 5.64 eV. That puts (+1/−1) 2.30 eV below HSE06's conduction-band bottom.", "At a charge of +1, it has 6 O at 1.72 to 1.74 Å, where Si had 6 O at 1.79 Å. At a charge of −1, it has 3 O at 1.66 to 1.76 Å, where Si had 6 O at 1.79 Å (of which 3 O are now 2.25 to 2.29 Å away), and lies 0.3 Å off the site.", "At a charge of −1, DD-RSH-CAM leaves a force of 0.8 eV/Å, net of any in the perfect cell, on an atom, so that state might gain up to some tenths of an eV by relaxing.", "The remaining notes are on the crystal's structure and ground state.", "The crystal lies 201 meV per atom above another structure of this formula, a measured one (COD 1548551) in space group P2_1/c."]}, "run_times": {"this_property": ["Our DFT code, r²SCAN DFPT permittivity and Born charges with their ground state (20 atoms, 72 k-points, further k-points of its own for the field's response): 10 s on 16 vCPUs (AMD EPYC).", "Our DFT code, RPA@r²SCAN dielectric matrix at one q-point with its ground state (20 atoms, 4 k-points, 678 empty bands, 150 eV screening cutoff): 20 s on 16 vCPUs (Intel Xeon).", "Our DFT code, DD-RSH-CAM single point (20 atoms, 32 k-points): 41 s on 16 vCPUs (Intel Xeon).", "Our DFT code, DD-RSH-CAM's screened stand-in single point with band energies (20 atoms, 32 k-points, bands at 1 k-point): 49 s on 16 vCPUs (Intel Xeon).", "Our DFT code, r²SCAN single point (20 atoms, 72 k-points): 11 s on 4 vCPUs (Intel Xeon).", "Our DFT code, HSE06 single point with band energies (20 atoms, 32 k-points, bands at 1 k-point): 34 s on 16 vCPUs (Intel Xeon).", "Our DFT code, r²SCAN single point with band energies (20 atoms, 108 k-points, bands at 4 k-points): 12 s on 4 vCPUs (Intel Xeon).", "Our DFT code, r²SCAN DFPT Γ-point phonons, permittivity and Born charges with their ground state (20 atoms, 72 k-points, further k-points of its own for the field's response): 28 s on 16 vCPUs (AMD EPYC).", "pydefect, finite-size charge corrections, 12 runs: 2 to 4 s each on 4 vCPUs, summing to 27 s.", "Its runs, timed or not, include those on the perfect crystal, and the semilocal search for the defect's structures."]}}